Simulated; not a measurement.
{"material": "amorphous Si₅₁Al₄₉ oxynitride with 51% N", "family": "silicate glasses and oxynitrides", "design": {"base": "Al", "second": "Si", "second_percent": 51, "third": null, "third_percent": 0, "fourth": null, "fourth_percent": 0, "nitrogen": 51}, "nominal_atomic_percent": {"Al": 20.43, "N": 29.74, "O": 28.57, "Si": 21.26}, "method": "One cell of this glass, which learned potentials quenched from the melt and DFT then relaxed. One cell's values scatter about the glass's. Springs kept the hot anions from pairing. So fast a quench leaves more disorder than a real glass has, and the composition may really crystallise or unmix. VASP then calculated the cells in r²SCAN+rVV10 at one k-point, without spin. A cell counts as relaxed if no force is over 0.15 eV/Å. A learned potential proposes how the ions follow a strain or a field, and directions in which it slides are pinned. That can leave one cell's modulus a fifth too high. The moduli are Voigt's averages, an upper bound. Neighbours are counted within 1.32 times the cation's usual distance to its three nearest anions, and their means are over the cations. The mean bond length averages each kind of bond's median. The formation energy is from the elements' crystals and molecules, whose runs had their own cutoff and k-meshes, with no correction. The electrons' responses are plain r²SCAN's. The spectrum is of independent electrons on a finer mesh, with the empty bands raised by HSE06's shift. Tauc's line is fitted where α is 30,000 to 200,000 per cm, and no gap is given where it ends well below the cells' lowest transitions. The index is at 633 nm, from ε∞ in a finite field, with that spectrum's dispersion.", "check_against_measurements": {"summary": "Against measurements on dense films and bulk glasses of oxides and oxynitrides, this method's mean error, and its root-mean-square error in a change, were: density 1% low and 5% (45 cases); Young's modulus 18% low and 21% (29 cases); index 1% high and 3% (34 cases); dielectric constant κ 3% low and 37% (76 cases); Tauc gap 13% low and 23% (31 cases, and 1 with no value). Over amorphous materials of all sorts, they were 1% high and 2% for 50 bond lengths, and 1% high and 13% for 53 coordination numbers. No formation energy or thermal conductivity was compared.", "properties": {"density": {"bar": "met", "least_change_taken_as_resolved": "12%"}, "Young's modulus": {"bar": "missed, with an error in a change of 21% (23% among films), against a bar of 11% and 64% for predicting no change", "least_change_taken_as_resolved": "26%"}, "refractive index": {"bar": "missed, with an error in a change of 4.1% among films, against a bar of 3.5% and 19% for predicting no change", "least_change_taken_as_resolved": "7%"}, "dielectric constant κ": {"bar": "missed, with an error in a change of 37% (45% among films), against a bar of 15% and 90% for predicting no change", "least_change_taken_as_resolved": "45%"}, "Tauc gap": {"bar": "missed, with an error in a change of 23%, against a bar of 9% and 39% for predicting no change", "least_change_taken_as_resolved": "26%"}, "mean bond length": {"bar": "missed, with an error in a change of 2.7% among films, against a bar of 2% and 22% for predicting no change", "least_change_taken_as_resolved": "4%"}, "mean coordination number": {"bar": "missed, with an error in a change of 13% (15% among films), against a bar of 10% and 69% for predicting no change", "least_change_taken_as_resolved": "17%"}}}, "atoms_in_the_cell": {"Al": 20, "N": 28, "O": 28, "Si": 20}, "density_g_per_cm3": 2.882, "youngs_modulus_gpa": 148.521, "mean_coordination": 4.075, "mean_bond_length_angstrom": 1.765, "formation_energy_ev_per_atom": -2.076, "bulk_modulus_gpa": 103.998, "shear_modulus_gpa": 58.844, "failures": [], "structure_from_the_learned_potential": {"cubic_cell_side_angstrom": 10.397, "positions_angstrom": {"Al": [[8.917, 7.516, 3.107], [9.623, 4.518, 3.746], [0.49, 10.261, 1.129], [9.105, 2.283, 1.708], [10.372, 5.535, 1.074], [9.048, 4.065, 6.748], [3.844, 3.332, 2.479], [2.635, 0.735, 9.778], [6.595, 6.816, 1.509], [0.649, 10.04, 4.152], [4.947, 6.68, 9.475], [6.118, 1.786, 1.021], [2.561, 4.583, 4.681], [5.538, 7.719, 6.602], [8.141, 7.809, 10.112], [1.412, 8.048, 2.435], [5.589, 1.093, 3.664], [6.855, 3.977, 10.111], [6.823, 3.977, 2.861], [4.073, 3.673, 9.677]], "N": [[5.4, 4.931, 9.03], [2.968, 4.015, 0.847], [3.613, 5.186, 3.1], [9.434, 5.845, 2.576], [10.004, 8.823, 8.143], [0.372, 3.093, 1.755], [2.671, 2.02, 2.987], [6.748, 6.319, 6.737], [2.303, 9.828, 8.511], [10.362, 5.117, 7.456], [8.402, 3.042, 3.319], [1.72, 9.91, 2.475], [0.719, 0.022, 5.97], [2.038, 5.968, 5.749], [5.544, 2.623, 2.573], [9.584, 6.636, 9.856], [6.327, 5.225, 4.118], [2.537, 2.533, 9.314], [1.723, 7.127, 8.442], [9.218, 2.431, 5.988], [8.034, 4.429, 8.534], [5.727, 1.417, 5.461], [10.183, 0.926, 8.175], [8.075, 9.645, 9.811], [7.992, 8.181, 1.616], [4.502, 7.78, 8.117], [0.252, 4.314, 10.071], [10.35, 1.306, 3.764]], "O": [[1.553, 6.391, 1.567], [3.923, 3.57, 5.155], [4.374, 10.353, 3.263], [1.124, 1.222, 0.26], [1.418, 2.572, 6.664], [3.696, 0.571, 0.791], [9.215, 0.411, 1.506], [10.33, 8.51, 3.43], [5.369, 7.237, 2.624], [4.494, 6.969, 5.141], [6.225, 3.698, 6.689], [7.934, 7.417, 4.528], [6.642, 0.272, 1.695], [0.969, 3.872, 4.146], [6.522, 7.147, 10.148], [6.107, 9.172, 5.881], [4.053, 2.42, 7.39], [2.513, 7.709, 3.718], [6.788, 4.981, 1.298], [7.849, 0.474, 4.561], [7.731, 0.199, 7.282], [5.481, 2.674, 10.087], [2.654, 4.606, 7.874], [0.646, 8.643, 0.369], [3.931, 6.537, 0.498], [8.72, 5.011, 5.27], [2.74, 8.527, 6.292], [7.744, 2.608, 0.618]], "Si": [[0.373, 7.819, 9.3], [3.033, 5.633, 1.459], [7.9, 9.836, 1.106], [3.147, 0.455, 2.361], [8.856, 1.81, 4.451], [9.638, 5.094, 8.975], [7.416, 6.049, 5.169], [8.862, 10.183, 8.396], [0.121, 1.544, 6.599], [1.349, 3.086, 0.246], [1.064, 2.459, 3.181], [6.836, 0.187, 5.926], [2.558, 2.981, 7.7], [6.499, 4.945, 7.713], [0.812, 9.961, 7.631], [2.83, 7.344, 5.212], [4.974, 6.159, 3.728], [1.533, 5.741, 7.368], [4.997, 2.784, 6.101], [2.94, 8.331, 7.941]]}}, "structure_relaxed_by_dft": {"cubic_cell_side_angstrom": 10.381, "positions_angstrom": {"Al": [[8.908, 7.506, 3.119], [9.606, 4.513, 3.754], [0.504, 10.251, 1.138], [9.096, 2.29, 1.686], [10.346, 5.494, 1.081], [9.017, 4.057, 6.746], [3.843, 3.317, 2.474], [2.651, 0.738, 9.763], [6.605, 6.796, 1.511], [0.658, 10.024, 4.155], [4.941, 6.681, 9.471], [6.102, 1.782, 1.0], [2.552, 4.574, 4.678], [5.52, 7.715, 6.589], [8.124, 7.819, 10.094], [1.416, 8.036, 2.415], [5.688, 1.025, 3.595], [6.842, 3.964, 10.08], [6.808, 3.969, 2.854], [4.064, 3.676, 9.655]], "N": [[5.378, 4.929, 9.017], [2.965, 4.004, 0.845], [3.611, 5.176, 3.09], [9.399, 5.832, 2.573], [9.954, 8.806, 8.163], [0.378, 3.106, 1.75], [2.67, 2.015, 2.981], [6.733, 6.319, 6.733], [2.285, 9.811, 8.507], [10.334, 5.118, 7.438], [8.391, 3.04, 3.305], [1.735, 9.894, 2.482], [0.692, 0.016, 5.973], [2.029, 5.972, 5.732], [5.542, 2.614, 2.561], [9.558, 6.625, 9.858], [6.319, 5.222, 4.108], [2.537, 2.531, 9.292], [1.713, 7.119, 8.424], [9.191, 2.426, 5.975], [8.015, 4.42, 8.512], [5.738, 1.422, 5.409], [10.149, 0.927, 8.176], [8.019, 9.661, 9.821], [7.979, 8.175, 1.624], [4.5, 7.781, 8.112], [0.25, 4.3, 10.042], [10.338, 1.302, 3.755]], "O": [[1.537, 6.371, 1.558], [3.911, 3.576, 5.154], [4.394, 10.323, 3.266], [1.139, 1.228, 0.269], [1.415, 2.564, 6.647], [3.714, 0.571, 0.794], [9.214, 0.415, 1.507], [10.322, 8.504, 3.421], [5.365, 7.228, 2.609], [4.49, 6.966, 5.134], [6.203, 3.691, 6.682], [7.927, 7.416, 4.538], [6.653, 0.307, 1.779], [0.963, 3.872, 4.138], [6.52, 7.134, 10.133], [6.091, 9.162, 5.868], [4.059, 2.387, 7.366], [2.522, 7.681, 3.69], [6.772, 4.965, 1.287], [7.832, 0.459, 4.531], [7.708, 0.207, 7.279], [5.467, 2.664, 10.048], [2.65, 4.596, 7.848], [0.643, 8.629, 0.386], [3.911, 6.538, 0.496], [8.699, 4.997, 5.267], [2.736, 8.522, 6.282], [7.737, 2.589, 0.591]], "Si": [[0.37, 7.796, 9.3], [3.022, 5.621, 1.455], [7.89, 9.826, 1.139], [3.164, 0.447, 2.375], [8.845, 1.802, 4.434], [9.618, 5.09, 8.961], [7.401, 6.044, 5.168], [8.827, 10.177, 8.407], [0.109, 1.544, 6.597], [1.351, 3.075, 0.241], [1.065, 2.453, 3.171], [6.82, 0.193, 5.915], [2.567, 2.964, 7.676], [6.475, 4.941, 7.7], [0.785, 9.937, 7.632], [2.826, 7.344, 5.195], [4.964, 6.153, 3.717], [1.527, 5.733, 7.349], [4.992, 2.764, 6.071], [2.937, 8.322, 7.934]]}}, "run_times": ["melt and quench on the learned potential PET-MAD-S 1.6 (with VASP's single points, to correct its pressure), 6 runs (96 to 103 atoms): 2,871 to 7,019 s each on 4 vCPUs (AMD EPYC, Intel Xeon).", "r²SCAN+rVV10 relaxation in VASP, 6 runs (96 to 103 atoms): 281 to 819 s each on 16 vCPUs (AMD EPYC, Intel Xeon).", "r²SCAN response to a field in VASP, 4 runs (96 to 103 atoms): 570 to 1,019 s each on 16 vCPUs (AMD EPYC, Intel Xeon).", "r²SCAN+rVV10 force constants in VASP, 4 runs (96 to 103 atoms): 394 to 610 s each on 16 vCPUs (AMD EPYC).", "r²SCAN+rVV10 elastic constants in VASP, 6 runs (96 to 103 atoms): 506 to 868 s each on 16 vCPUs (AMD EPYC, Intel Xeon).", "HSE06 levels in VASP, 4 runs (96 to 103 atoms): 110 to 136 s each on 16 vCPUs (AMD EPYC).", "r²SCAN optical spectrum in VASP, 4 runs (96 to 103 atoms): 347 to 608 s each on 16 vCPUs (AMD EPYC)."]}